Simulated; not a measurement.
{"formula": "BaCoO2Br", "space_group": "Cmcm", "property": "orbital make-up of the electronic states", "method": {"name": "r²SCAN+U (U = 2.3 eV on Co), with Löwdin's projections of the states", "program": "our DFT code", "known_error": "In our tests on eleven compounds of Cr to Ni, VASP's U, which acts on other orbitals than our DFT code's, gave the d states 1 to 9 points more of the valence edge, in one made the lowest empty state another band's, and moved the d states' centre up by up to 0.4 eV and the anion's p down by up to 0.6 in the five where those were compared, while another choice of orbitals often changes a share by 10 to 60% of itself."}, "notes": ["Our DFT code projects the states on free atoms' orbitals, made orthogonal by Löwdin's method, and our own script averages over energy, so counts and shares are approximate.", "A shell's centre is the mean energy of the middle 80% of its filled states, over all its element's atoms, and its marks are the means around their 10% and 90% points. Its count includes its share of the bonds, so a formally empty shell has one too.", "What a shell has below the lowest energy that is counted, as in the 2s bands of N, O and F, is left out, so its count can be short.", "Energies are from the valence-band top, and states are counted down to −12 eV, or −17 for Ba 5p. A shell may have gaps between its marks, so its centre is a mean and needn't be a level. Weight in a distant band can pull a mark far out, and the centre too.", "The U lowers the filled states of the shell that it acts on and raises the empty ones, so these figures depend on its size.", "The shares of the highest filled and the lowest empty state are means over any states that are degenerate with them. Those within 0.3 eV can differ, since a flatter band nearby can outweigh that state.", "The rest of the states lies in shells that aren't named, such as most elements' outer s, or in no orbital, as between the atoms. Most metals' empty p shells aren't projected on, so their neighbours' counts and shares take in part of that weight.", "The empty d shell of Ba is projected on for the shares, and not for the counts.", "The d shell of Ba is wide enough to take in part of the neighbours' states, so its weight in the filled states can be too high.", "These states are calculated without spin–orbit coupling, which would split Ba 5p and Br 4p.", "The remaining notes are on the crystal's structure and ground state.", "In our tests on oxides, the gap in r²SCAN with a U missed measured ones by 0.5 eV on average, and was about as often too wide as too narrow.", "r²SCAN+U can choose the wrong magnetic order, or give one to a crystal that really has none."], "caution": "The crystal's structure or ground state is in some doubt; see the notes after the results.", "structure": {"cell": {"a": 5.84, "b": 13.941, "c": 5.414}, "sites": [["Ba", "4c", 0, 0.1199, 0.25], ["Co", "4c", 0, 0.492, 0.25], ["O", "8e", 0.2889, 0, 0], ["Br", "4c", 0, 0.7436, 0.25]], "relaxed_in": "r²SCAN+U (U = 2.3 eV on Co)", "starting_structure": "a calculated one from the Alexandria database"}, "values": {"filled_shells": {"Ba 5p": {"electrons_per_atom": 5.9, "centre_eV": -10.81, "lower_mark_eV": -10.9, "upper_mark_eV": -10.2}, "Co 3d": {"electrons_per_atom": 7.0, "centre_eV": -3.29, "lower_mark_eV": -5.2, "upper_mark_eV": -0.7}, "O 2p": {"electrons_per_atom": 5.1, "centre_eV": -2.47, "lower_mark_eV": -5.0, "upper_mark_eV": -0.8}, "Br 4p": {"electrons_per_atom": 5.8, "centre_eV": -1.2, "lower_mark_eV": -2.0, "upper_mark_eV": -0.6}}, "shares_within_0.3_eV_of_the_valence_band_top_percent": {"Co 3d": 52, "O 2p": 38, "Br 4p": 5, "Ba 5d": 1, "the rest": 4}, "shares_within_0.3_eV_of_the_conduction_band_bottom_percent": {"Co 3d": 46, "O 2p": 43, "Ba 5d": 5, "the rest": 6}, "shares_of_the_highest_filled_state_percent": {"Co 3d": 56, "O 2p": 40, "Ba 5d": 1, "Br 4p": 1, "the rest": 1}, "shares_of_the_lowest_empty_state_percent": {"Co 3d": 46, "O 2p": 41, "Ba 5d": 5, "Br 4p": 1, "the rest": 8}}, "ground_state": {"method": "r²SCAN+U", "program": "our DFT code", "energy_above_hull_meV_per_atom": 15, "magnetic_order": "antiferromagnetic"}, "notes_on_the_results": {"notes": ["The highest energy at which Ba 5p holds most of the states is −10.54 eV, and the next band begins 4.75 eV above that.", "The remaining notes are on the crystal's structure and ground state.", "The electrons with a U may settle in several states, and this is the lowest that a search found in this cell."]}, "run_times": {"this_property": ["Our DFT code, r²SCAN+U single point with density of states, 2 runs (10 atoms, 5×5×5 k-mesh, 1,210-point k-mesh for the density of states, spin-polarised): 2.0 to 2.9 min each on 16 vCPUs (Intel Xeon).", "Of these, the runs added for the analysis of the shells (methods run: r²SCAN+U) used 46 vCPU-minutes.", "Of these, the runs added for the analysis of the band edges (methods run: r²SCAN+U) used 33 vCPU-minutes.", "A calculation may also rest on runs that weren't added for it."]}}